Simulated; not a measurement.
{"title": "SiH₃CH₃(g) + H* → SiH₂CH₃* + H₂(g), at a surface Ge atom next to Ge on H-covered Si(001)-2×1", "sort": "exchange with a surface group", "process": "epitaxy on Si from the vapour, or its doping, pretreatment or contamination", "equation": "SiH₃CH₃(g) + H* → SiH₂CH₃* + H₂(g)", "surface": "H-covered Si(001)-2×1: rows of dimers, eight to a cell. Each dangling bond bears H. The site is the two atoms of one dimer (Ge and Ge), which each bear H. The step takes place at the first of those two atoms. In the equation, * marks a group on the surface.", "molecules": ["methylsilane"], "series": [{"series": "exchange with a surface group, as the reaction changes (crystal: Si; face: (001)-2×1; cover of the other sites: H; at a surface Ge atom next to Ge)", "what_changes": "the reaction", "here": "SiH₃CH₃(g) + H* → SiH₂CH₃* + H₂(g)"}, {"series": "exchange with a surface group, as the site's atoms change (reaction: SiH₃CH₃(g) + H* → SiH₂CH₃* + H₂(g); crystal: Si; face: (001)-2×1; cover of the other sites: H)", "what_changes": "the site's atoms", "here": "at a surface Ge atom next to Ge"}], "method": {"slab": "The slab has 7 atomic layers, and was built at the bulk's r²SCAN+rVV10 lattice constants. Its lowest two layers are held, as is the underside's ending of H. The top's reconstruction and cover were chosen, and weren't tested against others. For this record DFT relaxed all but the 64 held atoms of the slab's 160 (Ge₂Si₁₁₀H₄₈), in a periodic cell of 15.37 by 15.37 Å at 90° (2.36 nm²) that is 27.5 Å high. Any DFT that went into making the slab beforehand, as for its lattice constants, was done in our DFT code, another plane-wave PAW code.", "dft": "Plane-wave PAW DFT in VASP 6.6.1, with a cutoff of 500 eV, the single k-point (0.25, 0.25), Gaussian smearing of 0.02 eV and a dipole correction. Each gas is one molecule in a box, at the same cutoff. The PAW datasets are VASP's C_GW_new, Ge_d, H_GW and Si, whose projectors are applied in real space on slabs. Structures were converged on r²SCAN+rVV10's own forces, to 0.03 eV/Å unless a doubt says otherwise, by our optimiser, in which a learned potential only chooses the next point. Each energy is then a single point from a fresh start, with its total moment held at a whole number. Where a closed shell on a slab had orbitals that polarise easily, or a narrow gap, a start with opposed moments was tried too, and a triplet if that won, if the gap was narrow or, in r²SCAN+rVV10, if one atom had filled and empty levels close together. A molecule with a small gap was tried at other total moments. Other methods began from r²SCAN+rVV10's moments, and on a slab kept an open shell's total. The lowest state is given, and that search can miss a lower one. The values in HSE06-D3(BJ), rev-vdW-DF2 and RPBE are such single points on r²SCAN+rVV10's structures, and not those methods' own minima or saddles. RPBE has no dispersion term, so can put a state that dispersion binds, as it does a large adsorbed molecule, far too high. Short launches in RPBE start each run, seed its spins, and print the charges of r²SCAN+rVV10's orbitals, which they then hold still. Their energies and forces, of which VASP can warn, aren't used.", "search": "Paths were searched with the potential PET-MAD (PET-MAD-S 1.6, learned from r²SCAN without spin), with D3(BJ) added. From 2 choices of reacting atoms it relaxed 112 poses with the bonds half made, tried to climb from 16 of them to saddles, and drove the bonds from 10 other starts, and found 9 paths, repeats included. The choices were of these sorts: the two bonds swap partners; the molecule's Si atom gives one of its own H atoms to the leaving group, and takes the surface's. 3 of the lowest paths were then tried in DFT. The record gives one that runs downhill from the gas if there is one, and otherwise the lowest, preferring those without side reactions. Each saddle has a negative curvature in DFT, and was followed down on both sides. A lower path, or another reaction altogether, may exist. Any barrier between the gas and the path's start wasn't searched for in DFT.", "clusters": "A value “on a cluster” is the slab's in HSE06-D3(BJ), plus the named method's less HSE06-D3(BJ)'s on CH20Ge2Si4, which is cut from each structure around the reacting atoms, with H on its 11 cut bonds. A gas is its own cluster. Those runs are PySCF's, all-electron and scalar-relativistic (X2C), with density fitting and no counterpoise correction. The functionals are in x2c-TZVPPall with added diffuse functions, and the VV10 and rVV10 terms are evaluated on densities that were converged without them. CCSD(T) is on restricted Hartree–Fock orbitals in x2c-TZVPPall, with a frozen core, and without the empty natural orbitals that MP2 and HSE06 hardly fill. MP2 adds those orbitals and the step to x2c-QZVPPall with diffuse functions, without extrapolating. Whatever the cluster leaves out, such as most of a molecule's binding by dispersion, stays the hybrid's. As a test of the cut, the change from r²SCAN+rVV10 to HSE06-D3(BJ) in the barrier differs by 0.04 eV between cluster and slab, or 2% of that value. In six other cases, ωB97M-V's values on a cluster lay a mean 0.07 eV (6%) from its values on the whole slab in our DFT code, mostly binding more, and 0.19 eV (25%) for one adsorption.", "zero_point_terms": "They are harmonic, from the vibrations of 15 atoms at and around the reacting bonds, with all the others held. Each is for r²SCAN+rVV10's own states, and needn't suit a method whose value is between others. DFT's are from central differences of 0.03 Å, which soften the turning of an X–H, so that a free H₂'s or HF's reads up to about 200i cm⁻¹. "}, "known_errors": ["This sort of step hasn't been checked against measurements. Where 17 of our saddles' energies from the gas were set against experiments, mostly for small molecules on silicon and metals, r²SCAN+rVV10 was off by 0.38 eV on average (70% of their mean size), and too low in 16. On the same structures the error was 0.30 eV (55%) in rev-vdW-DF2, 0.28 eV (51%) in RPBE. These checks, and any counts of repeated searches, are from calculations in our DFT code, another code. On our DFT code's structures for 81 cases, VASP's barriers and energies differed from that code's by a mean 0.016 eV in r²SCAN+rVV10 (1.4% of their mean size), by 0.009 eV or less in HSE06-D3(BJ) and RPBE (under 1%), and by 0.031 eV in rev-vdW-DF2 (3%). In the 38 quickest of 64 cases that were repeated whole, r²SCAN+rVV10's values differed by a median 0.013 eV (1%). But three of those searches ended with another path or site, and had values up to fourfold, or 1.5 eV, apart.", "In 94 random steps of this kind, a second search with two to four times the tries found a path more than 0.1 eV lower, or one with no barrier, in 6, where barriers averaged 1.0 eV. Six slower ones hadn't ended, and neither search can find a mechanism that wasn't among its routes.", "In our DFT code, a finer k-mesh moved barriers and reaction energies by under 0.01 eV on average (under 1%), and by 0.17 eV at most.", "Energies are electronic ones, extrapolated to no smearing, with no zero-point, thermal or entropy terms and no spin–orbit coupling. They hold for this slab and coverage, and the slab's size wasn't varied for this case."], "reacting_bonds": {"site_and_mechanism": "the two bonds swap partners", "bonds_to_form": ["Si161–Ge11", "H166–H159"], "bonds_to_break": ["Si161–H166", "Ge11–H159"]}, "outcome": "One saddle was found on the path.", "values": [{"quantity": "barrier", "definition": "The energy of the saddle less that of the path's start.", "eV": {"r²SCAN+rVV10": 2.04, "CCSD(T) on a cluster": 2.37, "HSE06-D3(BJ)": 2.02, "rev-vdW-DF2": 1.81, "RPBE": 1.93, "ωB97M-V on a cluster": 2.27}, "agreement": "The slab's 3 methods with dispersion span 0.23 eV, or 11% of r²SCAN+rVV10's value.", "zero_point_term_to_add_eV": {"r²SCAN+rVV10": -0.04}}, {"quantity": "saddle's energy from the gas", "definition": "The energy of the saddle less that of the reactants apart. It's negative where the saddle lies below the gas's level.", "eV": {"r²SCAN+rVV10": 1.8, "CCSD(T) on a cluster": 2.06, "HSE06-D3(BJ)": 1.67, "rev-vdW-DF2": 1.55, "RPBE": 2.13, "ωB97M-V on a cluster": 1.95}, "agreement": "The slab's 3 methods with dispersion agree on the sign, and span 0.25 eV, or 14% of r²SCAN+rVV10's value. RPBE, without dispersion, has the same sign as r²SCAN+rVV10.", "zero_point_term_to_add_eV": {"r²SCAN+rVV10": -0.01}}, {"quantity": "reverse barrier", "definition": "The energy of the saddle less that of the path's end.", "eV": {"r²SCAN+rVV10": 2.15, "CCSD(T) on a cluster": 2.42, "HSE06-D3(BJ)": 2.13, "rev-vdW-DF2": 1.98, "RPBE": 2.19, "ωB97M-V on a cluster": 2.27}, "agreement": "The slab's 3 methods with dispersion span 0.17 eV, or 8% of r²SCAN+rVV10's value.", "zero_point_term_to_add_eV": {"r²SCAN+rVV10": 0.08}}, {"quantity": "largest rise", "definition": "Each method's own largest rise from one state to a later one, between the reactants and the products, among the states that it calculated. In r²SCAN+rVV10 it's from the path's start to the saddle.", "eV": {"r²SCAN+rVV10": 2.04, "CCSD(T) on a cluster": 2.37, "HSE06-D3(BJ)": 2.02, "rev-vdW-DF2": 1.81, "RPBE": 2.13, "ωB97M-V on a cluster": 2.27}, "agreement": "The slab's 3 methods with dispersion span 0.23 eV, or 11% of r²SCAN+rVV10's value.", "zero_point_term_to_add_eV": {"r²SCAN+rVV10": -0.04}}, {"quantity": "adsorption energy", "definition": "The energy of the path's start less that of the reactants apart. It's negative where the gas binds, before it reacts. Only places near the reacting sites were searched.", "eV": {"r²SCAN+rVV10": -0.25, "CCSD(T) on a cluster": -0.31, "HSE06-D3(BJ)": -0.35, "rev-vdW-DF2": -0.26, "RPBE": 0.2, "ωB97M-V on a cluster": -0.32}, "agreement": "The slab's 3 methods with dispersion agree on the sign, and span 0.10 eV, or 40% of r²SCAN+rVV10's value. RPBE, without dispersion, has the opposite sign to r²SCAN+rVV10.", "zero_point_term_to_add_eV": {"r²SCAN+rVV10": 0.03}}, {"quantity": "reaction energy", "definition": "The energy of the products apart less that of the reactants apart. It's negative where the step releases energy. The surface after was relaxed from this path's end, and may not be in its lowest form.", "eV": {"r²SCAN+rVV10": -0.33, "CCSD(T) on a cluster": -0.33, "HSE06-D3(BJ)": -0.42, "rev-vdW-DF2": -0.39, "RPBE": -0.06, "ωB97M-V on a cluster": -0.29}, "agreement": "The slab's 3 methods with dispersion agree on the sign, and span 0.09 eV, or 27% of r²SCAN+rVV10's value. RPBE, without dispersion, has the same sign as r²SCAN+rVV10.", "zero_point_term_to_add_eV": {"r²SCAN+rVV10": -0.11}}, {"quantity": "reaction energy before anything leaves", "definition": "The energy of the path's end less that of the reactants apart.", "eV": {"r²SCAN+rVV10": -0.35, "CCSD(T) on a cluster": -0.37, "HSE06-D3(BJ)": -0.46, "rev-vdW-DF2": -0.43, "RPBE": -0.06, "ωB97M-V on a cluster": -0.32}, "agreement": "The slab's 3 methods with dispersion agree on the sign, and span 0.11 eV, or 31% of r²SCAN+rVV10's value. RPBE, without dispersion, has the same sign as r²SCAN+rVV10.", "zero_point_term_to_add_eV": {"r²SCAN+rVV10": -0.09}}, {"quantity": "desorption energy of what leaves", "definition": "The energy of the products apart less that of the path's end. It includes the surface's relaxation afterwards, and no barrier to it was searched for.", "eV": {"r²SCAN+rVV10": 0.02, "CCSD(T) on a cluster": 0.04, "HSE06-D3(BJ)": 0.04, "rev-vdW-DF2": 0.04, "RPBE": 0.01, "ωB97M-V on a cluster": 0.03}, "agreement": "The slab's 3 methods with dispersion agree on the sign, and span 0.02 eV.", "zero_point_term_to_add_eV": {"r²SCAN+rVV10": -0.02}}], "rate_constants": {"about": "log₁₀ of rates in s⁻¹ over one saddle at one site, by harmonic transition-state theory. Each takes its method's energies, and r²SCAN+rVV10's quantum vibrations of the atoms that the zero-point terms cover, with those under 50 cm⁻¹ raised to that. The spread is that of the methods with dispersion. It isn't the whole error, since tunnelling, other paths, anharmonic motion and the other atoms' entropy are left out. None is given where a barrier is too low for the theory, or from a molecule that the method binds by under 3kT. They haven't been checked against measurements, and aren't rates of growth or etching.", "tables": [{"of": "From the gas over the saddle. It's for a free site and an ideal gas at 1 Torr, and holds while adsorbed molecules mostly desorb again. None is given where they would mostly fill the site.", "rates": [{"celsius": 400, "log10_per_second": {"r²SCAN+rVV10": -10.5, "CCSD(T) on a cluster": -12.4, "HSE06-D3(BJ)": -9.6, "rev-vdW-DF2": -8.6, "RPBE": -13.0, "ωB97M-V on a cluster": -11.6}, "spread_in_decades": 3.8}, {"celsius": 600, "log10_per_second": {"r²SCAN+rVV10": -7.2, "CCSD(T) on a cluster": -8.7, "HSE06-D3(BJ)": -6.5, "rev-vdW-DF2": -5.7, "RPBE": -9.1, "ωB97M-V on a cluster": -8.1}, "spread_in_decades": 3.0}, {"celsius": 800, "log10_per_second": {"r²SCAN+rVV10": -5.0, "CCSD(T) on a cluster": -6.3, "HSE06-D3(BJ)": -4.5, "rev-vdW-DF2": -3.9, "RPBE": -6.6, "ωB97M-V on a cluster": -5.8}, "spread_in_decades": 2.4}, {"celsius": 1000, "log10_per_second": {"r²SCAN+rVV10": -3.6, "CCSD(T) on a cluster": -4.6, "HSE06-D3(BJ)": -3.1, "rev-vdW-DF2": -2.6, "RPBE": -4.9, "ωB97M-V on a cluster": -4.2}, "spread_in_decades": 2.0}]}, {"of": "From the path's start over the saddle. The molecule can desorb instead, so this doesn't rank gases by how readily they react.", "rates": [{"celsius": 400, "log10_per_second": {"r²SCAN+rVV10": -2.0, "CCSD(T) on a cluster": -4.4, "HSE06-D3(BJ)": -1.8, "rev-vdW-DF2": -0.2, "RPBE": null, "ωB97M-V on a cluster": -3.7}, "spread_in_decades": 4.2}, {"celsius": 600, "log10_per_second": {"r²SCAN+rVV10": null, "CCSD(T) on a cluster": -0.3, "HSE06-D3(BJ)": 1.6, "rev-vdW-DF2": 2.9, "RPBE": null, "ωB97M-V on a cluster": 0.2}}, {"celsius": 800, "log10_per_second": {"r²SCAN+rVV10": null, "CCSD(T) on a cluster": 2.2, "HSE06-D3(BJ)": 3.8, "rev-vdW-DF2": null, "RPBE": null, "ωB97M-V on a cluster": 2.7}}]}]}, "notes": ["A separate search over sites and conformers found no product of this equation alone that lies more than 0.05 eV below this path's.", "HSE06-D3(BJ)'s exact exchange is on VASP's coarser grid (PRECFOCK = Fast). "], "states": {"about": "All of these are r²SCAN+rVV10's, unless a key names another method. An atom's number is its place in the cell, and a bonded neighbour is any atom within about 1.3 times the sum of the covalent radii, which at a saddle can be a mere contact. Energies count from the surface before the step, with any arriving gas far away. An imaginary wavenumber is from DFT's curvature along a direction that the optimiser's model gave, so its size is roughly a lower limit. Stiff vibrations are the harmonic ones above 1300 cm⁻¹, of the atoms around the reacting bonds alone. A slab's gap and edges are those of the whole thin slab at its k-points, surface states and underside included, so they aren't the material's own. Those points omit Γ, so they can overstate even the slab's gap, and serve only to compare states. Where a molecule has no bound empty level, its LUMO is a state of its box. The dipole is the whole cell's, and is positive where its positive end is on top. Bader's charges are left out where their basins were doubtful, and on a slab with covalent bonds between like atoms, where their signs can mislead. Hirshfeld's are on another scale, and are usually several times smaller. ", "in_order": [{"state": "the surface before the step", "is": "a minimum", "lengths_Å": {"Ge11–H159": 1.54}, "stiff_vibrations_per_cm": [2061, 2066, 2120], "bonded_neighbours_Å": {"Ge11": "H159 1.54, Si23 2.39, Si27 2.39, Ge12 2.49", "H159": "Ge11 1.54"}, "hirshfeld_charges_e": {"Ge11": 0.06, "H159": -0.06}, "gap_eV": {"r²SCAN+rVV10": 1.99, "HSE06-D3(BJ)": 2.42}, "band_edges_from_the_vacuum_eV": {"r²SCAN+rVV10": {"highest_filled": -5.38, "lowest_empty": -3.39}, "HSE06-D3(BJ)": {"highest_filled": -5.62, "lowest_empty": -3.2}}, "dipole_e_Å": 0.21}, {"state": "the arriving gas", "is": "a molecule of SiCH₆", "lengths_Å": {"Si161–H166": 1.48}, "stiff_vibrations_per_cm": [1450, 1452, 2215, 2216, 2217, 3029, 3113, 3115], "bonded_neighbours_Å": {"Si161": "H168 1.48, H167 1.48, H166 1.48, C162 1.87", "H166": "Si161 1.48"}, "hirshfeld_charges_e": {"Si161": 0.32, "H166": -0.08}, "homo_lumo_gap_eV": {"r²SCAN+rVV10": 8.02, "HSE06-D3(BJ)": 8.32}}, {"state": "the path's start", "is": "a minimum", "energy_eV": -0.25, "lengths_Å": {"Si161–Ge11": 4.18, "H166–H159": 2.95, "Si161–H166": 1.49, "Ge11–H159": 1.54}, "bonded_neighbours_Å": {"Ge11": "H159 1.54, Si27 2.39, Si23 2.39, Ge12 2.49", "H159": "Ge11 1.54", "Si161": "H167 1.48, H166 1.49, H168 1.49, C162 1.87", "H166": "Si161 1.49"}, "hirshfeld_charges_e": {"Ge11": 0.06, "H159": -0.05, "Si161": 0.3, "H166": -0.08}, "gap_eV": {"r²SCAN+rVV10": 1.99, "HSE06-D3(BJ)": 2.42}, "dipole_e_Å": 0.3}, {"state": "the saddle", "is": "a saddle", "energy_eV": 1.8, "lengths_Å": {"Si161–Ge11": 3.72, "H166–H159": 0.8, "Si161–H166": 2.07, "Ge11–H159": 2.4}, "angles_deg": {"H166–Si161–Ge11": 59, "H159–Ge11–Si161": 36, "Si161–H166–H159": 94, "Ge11–H159–H166": 171}, "imaginary_wavenumber_per_cm": 306, "bonded_neighbours_Å": {"Ge11": "Si23 2.44, Si27 2.44, Ge12 2.54", "H159": "H166 0.80", "Si161": "H168 1.47, H167 1.47, H154 1.67, C162 1.86", "H166": "H159 0.80"}, "hirshfeld_charges_e": {"Ge11": -0.07, "H159": 0.0, "Si161": 0.38, "H166": -0.01}, "gap_eV": {"r²SCAN+rVV10": 1.4, "HSE06-D3(BJ)": 1.77}, "dipole_e_Å": 0.83, "other_bonds_since_the_reactants": "H154–Si161 formed"}, {"state": "the path's end", "is": "a minimum", "energy_eV": -0.35, "lengths_Å": {"Si161–Ge11": 2.38, "H166–H159": 0.74, "Si161–H166": 5.45, "Ge11–H159": 5.49}, "bonded_neighbours_Å": {"Ge11": "Si161 2.38, Si27 2.39, Si23 2.40, Ge12 2.50", "H159": "H166 0.74", "Si161": "H167 1.49, H168 1.49, C162 1.87, Ge11 2.38", "H166": "H159 0.74"}, "hirshfeld_charges_e": {"Ge11": 0.0, "H159": 0.0, "Si161": 0.25, "H166": 0.0}, "gap_eV": {"r²SCAN+rVV10": 1.99, "HSE06-D3(BJ)": 2.42}, "dipole_e_Å": 0.38}, {"state": "the surface after the step", "is": "a minimum", "lengths_Å": {"Si161–Ge11": 2.38}, "bonded_neighbours_Å": {"Ge11": "Si161 2.38, Si27 2.40, Si23 2.40, Ge12 2.50", "Si161": "H167 1.49, H168 1.49, C162 1.87, Ge11 2.38"}, "hirshfeld_charges_e": {"Ge11": 0.0, "Si161": 0.25}, "gap_eV": {"r²SCAN+rVV10": 1.99, "HSE06-D3(BJ)": 2.42}, "band_edges_from_the_vacuum_eV": {"r²SCAN+rVV10": {"highest_filled": -5.25, "lowest_empty": -3.26}, "HSE06-D3(BJ)": {"highest_filled": -5.49, "lowest_empty": -3.08}}, "dipole_e_Å": 0.39}, {"state": "the leaving gas", "is": "a molecule of H₂", "lengths_Å": {"H166–H159": 0.74}, "stiff_vibrations_per_cm": [4377], "bonded_neighbours_Å": {"H159": "H166 0.74", "H166": "H159 0.74"}, "hirshfeld_charges_e": {"H159": 0.0, "H166": 0.0}, "homo_lumo_gap_eV": {"r²SCAN+rVV10": 10.86, "HSE06-D3(BJ)": 11.46}}]}, "structures": {"about": "Positions in Å of the reacting groups and the atoms that hold them, with the vacuum along +z. The slab is periodic in its plane, so two bonded atoms may be printed a cell apart. The minima and saddles are r²SCAN+rVV10's.", "the path's start": "Ge11 8.39 7.69 15.03; Ge12 10.87 7.69 15.02; Si23 7.80 5.74 13.76; Si27 7.79 9.64 13.78; H154 3.62 7.66 16.38; H159 7.86 7.67 16.47; Si161 5.74 9.22 17.87; C162 4.29 9.99 18.76; H163 3.34 9.68 18.31; H164 4.28 9.68 19.81; H165 4.34 11.08 18.73; H166 7.02 9.70 18.44; H167 5.70 7.74 17.98; H168 5.72 9.58 16.42", "the saddle": "Ge11 8.24 7.69 15.36; Ge12 10.77 7.69 15.06; Si23 7.82 5.84 13.82; Si27 7.82 9.53 13.82; H154 3.49 7.69 16.30; H159 7.19 7.81 17.51; Si161 4.95 7.77 17.10; C162 4.19 7.96 18.79; H163 3.10 7.96 18.74; H164 4.50 7.14 19.44; H165 4.51 8.90 19.24; H166 6.73 7.86 18.16; H167 5.44 6.46 16.66; H168 5.48 8.96 16.41", "the path's end": "Ge11 8.32 7.69 15.05; Ge12 10.83 7.69 15.03; Si23 7.79 5.75 13.75; Si27 7.80 9.63 13.75; H154 3.66 7.68 16.38; H159 12.15 9.30 18.65; Si161 7.36 7.74 17.23; C162 8.67 7.90 18.56; H163 8.21 7.94 19.55; H164 9.35 7.05 18.53; H165 9.25 8.81 18.42; H166 12.09 9.39 19.38; H167 6.56 6.51 17.42; H168 6.42 8.90 17.28"}, "run_times": ["relaxations with the learned potential PET-MAD and D3(BJ) (160 atoms): 36 s on 8 vCPUs (AMD EPYC).", "search for the step's paths with the learned potential PET-MAD and D3(BJ) (168 atoms): 4,611 s on 16 vCPUs (AMD EPYC).", "search for the lowest product with the learned potential PET-MAD and D3(BJ) (168 atoms): 405 s on 16 vCPUs (AMD EPYC).", "single points of a molecule or a capped cluster in HSE06-D3(BJ), ωB97M-V, r²SCAN+rVV10, in a triple-zeta basis, in PySCF, 7 runs (2 to 27 atoms): 5 to 283 s each on 8 vCPUs (AMD EPYC, Intel Xeon).", "CCSD(T) of a molecule or a capped cluster in a triple-zeta basis, with MP2 in a quadruple-zeta one, in PySCF, 5 runs (19 to 27 atoms): 399 to 1,915 s each on 16 vCPUs (AMD EPYC, Intel Xeon).", "CCSD(T) of a molecule or a capped cluster in a triple-zeta basis, with MP2 in a quadruple-zeta one, in PySCF, 2 runs (2 to 8 atoms): 5 to 18 s each on 8 vCPUs (AMD EPYC, Intel Xeon)."]}